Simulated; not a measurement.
{"material": "monolayer WSi₂N₄ on PdTe₂", "family": "contacts to monolayer semiconductors", "design": {"channel": "WSi2N4", "contact": "PdTe2", "face": null}, "system": "monolayer WSi₂N₄ on PdTe₂", "channel": "WSi₂N₄", "contact": "PdTe₂", "contact_structure": "1T", "contact_face": "(0001)", "method": "One unstrained sheet on a slab of the contact, relaxed in r²SCAN+rVV10 by our DFT code, with 0.1 eV of Gaussian smearing, from a structure that the learned potential PET-MAD had chosen and relaxed. The free sheet's HSE06 band edges, with spin–orbit shifts from r²SCAN in VASP, are placed by the electrostatic potential at the sheet's innermost atoms. The values are the cells' weighted mean.", "check_against_measurements": {"summary": "Against published spectra of 18 monolayers on clean conductors (such as those of Bruix et al.), hole barriers were 0.20 eV off (root mean square, and 0.64 at worst), and the change from one channel to another 0.13 eV off, while three monolayer transistors' electron barriers (Xing et al. and Liu et al.) were 0.16 to 0.63 eV under the calculated ones. The change from one contact to another is much less sure: in those spectra it was 0.23 eV off, no better than predicting no change (0.20), and in devices, mostly of thicker flakes that were calculated as one sheet, it was 0.34 eV off against 0.42, a gain that rests on one laboratory's series, with only 5 of 14 large calculated changes measured at half their size or more. One more measured contact gave no result, as its relaxation didn't settle. A later comparison, with one spectrum each of MoSSe, WSSe, PtTe₂, phosphorene, arsenene and PbI₂ (such as that of Sakano et al.), was worse: their hole barriers were 0.38 eV off (0.73 for phosphorene), and a change of channel 0.41 eV, against 0.73 for predicting none. Beyond those, only the dichalcogenides of Mo and W, PtSe₂, InSe and GaSe were compared. The other properties, the metallic compounds and most of the other contacts weren't.", "properties": {"electron barrier": {"bar": "missed, with an error of 0.23 eV in a change of contact in spectra, against 0.20 for predicting no change, though it met the bar in devices and, over all the spectra, for a change of channel", "least_change_taken_as_resolved": "0.45 eV"}, "hole barrier": {"bar": "missed, with an error of 0.23 eV in a change of contact in spectra, against 0.20 for predicting no change, though it met the bar in devices and, over all the spectra, for a change of channel", "least_change_taken_as_resolved": "0.45 eV"}}, "failed": {"a barrier's change between two contacts, against spectra": "an error in a change of 0.23 eV, against a bar of 0.40 and 0.20 for predicting no change, though it beat that against devices"}}, "limits": "This is an ideal, clean and static contact to an undoped sheet, unlike a metal that is evaporated straight onto one. The free sheet's edges are moved rigidly, which leaves out the contact's screening of the gap and the mixing of their states. Barriers read from transistors can be far lower. Only pure Fe, Co and Ni have spin, and no charge density wave is looked for, though a contact's free top layer can relax into one. The sheet can shift one thin slab's work function by up to about 0.3 eV.", "definitions": "The electron barrier is the sheet's conduction edge less the Fermi level, and the hole barrier the Fermi level less its valence edge. The spacing is between the two facing planes of atoms. The work of separation parts the two without letting either relax.", "free_sheet": {"structure": "MoSi₂N₄ type (α₁)", "lattice_A": [2.892, 2.892], "ionisation_energy_eV": 5.548, "electron_affinity_eV": 2.854}, "values": {"electron_barrier_eV": 1.722, "hole_barrier_eV": 0.972, "work_function_of_slab_underside_eV": 4.798, "vacuum_level_change_on_adding_sheet_eV": -0.22, "rigid_work_of_separation_J_per_m2": 0.276, "spacing_between_outer_planes_A": 3.534}, "cells": [{"contact_thickness": "2 layers", "contact_strains": [-0.0269, -0.0269], "area_A2": 94.15, "weight": 0.582, "values": {"electron_barrier_eV": 1.734, "hole_barrier_eV": 0.96, "work_function_of_slab_underside_eV": 4.796, "vacuum_level_change_on_adding_sheet_eV": -0.206, "rigid_work_of_separation_J_per_m2": 0.28, "spacing_between_outer_planes_A": 3.555}, "largest_force_eV_per_A": 0.012, "structure_from_learned_potential": {"cell_A": [[-2.892, 10.018, 0.0], [-7.23, -7.513, 0.0], [0.0, 0.0, 32.971]], "symbols": ["W", "N", "Si", "N", "N", "Si", "N", "W", "N", "Si", "N", "N", "Si", "N", "W", "N", "Si", "N", "N", "Si", "N", "W", "N", "Si", "N", "N", "Si", "N", "W", "N", "Si", "N", "N", "Si", "N", "W", "N", "Si", "N", "N", "Si", "N", "W", "N", "Si", "N", "N", "Si", "N", "W", "N", "Si", "N", "N", "Si", "N", "W", "N", "Si", "N", "N", "Si", "N", "W", "N", "Si", "N", "N", "Si", "N", "W", "N", "Si", "N", "N", "Si", "N", "W", "N", "Si", "N", "N", "Si", "N", "W", "N", "Si", "N", "N", "Si", "N", "Te", "Te", "Te", "Te", "Te", "Te", "Te", "Pd", "Pd", "Pd", "Pd", "Pd", "Pd", "Pd", "Te", "Te", "Te", "Te", "Te", "Te", "Te", "Te", "Te", "Te", "Te", "Te", "Te", "Te", "Pd", "Pd", "Pd", "Pd", "Pd", "Pd", "Pd", "Te", "Te", "Te", "Te", "Te", "Te", "Te"], "positions_A": [[-8.157, 3.148, 22.463], [-8.158, 4.817, 23.736], [-8.158, 4.816, 25.461], [-6.712, 3.981, 25.969], [-8.157, 4.818, 21.198], [-8.156, 4.82, 19.47], [-6.71, 3.987, 18.968], [-9.603, 5.653, 22.466], [-9.605, 7.323, 23.736], [-9.604, 7.32, 25.462], [-8.158, 6.486, 25.971], [-9.603, 7.324, 21.2], [-9.601, 7.324, 19.474], [-8.154, 6.492, 18.98], [-11.05, 8.159, 22.465], [-11.05, 9.828, 23.733], [-11.05, 9.825, 25.459], [-9.604, 8.991, 25.969], [-11.049, 9.828, 21.19], [-11.047, 9.828, 19.46], [-9.598, 8.992, 18.969], [-6.712, 5.652, 22.469], [-6.712, 7.323, 23.738], [-6.712, 7.32, 25.464], [-5.265, 6.486, 25.97], [-6.711, 7.323, 21.206], [-6.709, 7.323, 19.483], [-5.267, 6.488, 18.979], [-8.158, 8.158, 22.469], [-8.158, 9.828, 23.736], [-8.158, 9.825, 25.461], [-6.712, 8.991, 25.971], [-8.157, 9.827, 21.198], [-8.154, 9.828, 19.471], [-6.708, 8.99, 18.979], [-9.604, 10.662, 22.463], [-9.604, 12.331, 23.733], [-9.604, 12.329, 25.459], [-8.158, 11.496, 25.969], [-9.603, 12.331, 21.191], [-9.601, 12.331, 19.461], [-8.153, 11.496, 18.966], [-5.264, 8.158, 22.468], [-5.265, 9.827, 23.736], [-5.266, 9.825, 25.462], [-3.82, 8.991, 25.969], [-5.264, 9.827, 21.198], [-5.263, 9.828, 19.472], [-3.82, 8.991, 18.966], [-6.711, 10.662, 22.466], [-6.712, 12.331, 23.735], [-6.712, 12.33, 25.461], [-5.266, 11.495, 25.969], [-6.711, 12.331, 21.196], [-6.708, 12.332, 19.47], [-5.263, 11.497, 18.967], [-8.158, 13.166, 22.465], [-8.158, 14.835, 23.736], [-8.158, 14.834, 25.462], [-6.712, 13.999, 25.97], [-8.158, 14.835, 21.199], [-8.156, 14.835, 19.474], [-6.711, 14.002, 18.968], [-2.373, 8.158, 22.462], [-2.374, 9.827, 23.733], [-2.374, 9.825, 25.459], [-0.928, 8.991, 25.967], [-2.373, 9.827, 21.19], [-2.371, 9.828, 19.46], [-0.925, 8.993, 18.957], [-3.818, 10.662, 22.464], [-3.82, 12.331, 23.735], [-3.821, 12.329, 25.461], [-2.374, 11.494, 25.968], [-3.819, 12.332, 21.195], [-3.817, 12.333, 19.468], [-2.371, 11.5, 18.965], [-5.265, 13.167, 22.465], [-5.266, 14.836, 23.735], [-5.266, 14.834, 25.461], [-3.82, 13.999, 25.97], [-5.266, 14.836, 21.195], [-5.264, 14.836, 19.468], [-3.816, 14.004, 18.968], [-6.711, 15.671, 22.466], [-6.711, 17.34, 23.735], [-6.712, 17.338, 25.461], [-5.265, 16.504, 25.968], [-6.711, 17.34, 21.196], [-6.71, 17.34, 19.468], [-5.265, 16.505, 18.964], [0.011, -0.006, 15.436], [-2.275, 3.215, 15.451], [-3.934, -0.349, 15.439], [-5.585, -3.957, 15.432], [-4.526, 6.443, 15.434], [-6.202, 2.848, 15.434], [-7.861, -0.711, 15.434], [-2.066, 0.951, 14.002], [-4.336, 4.17, 14.001], [-5.994, 0.59, 13.988], [-7.647, -2.988, 14.001], [-3.719, -2.628, 14.01], [-8.26, 3.808, 13.985], [-2.684, 7.751, 13.982], [-1.868, -1.312, 12.588], [-4.13, 1.906, 12.59], [-5.783, -1.68, 12.591], [-7.44, -5.251, 12.588], [-6.399, 5.13, 12.59], [-8.055, 1.546, 12.567], [-2.48, 5.48, 12.586], [0.0, 0.0, 9.862], [-2.272, 3.22, 9.862], [-3.925, -0.358, 9.862], [-5.577, -3.936, 9.862], [-4.544, 6.44, 9.862], [-6.197, 2.862, 9.862], [-7.849, -0.716, 9.862], [-2.066, 0.954, 8.448], [-4.338, 4.174, 8.448], [-5.99, 0.596, 8.448], [-7.643, -2.981, 8.448], [-3.718, -2.624, 8.448], [-8.262, 3.816, 8.448], [-2.685, 7.752, 8.448], [-1.859, -1.312, 7.0], [-4.131, 1.908, 7.0], [-5.784, -1.67, 7.0], [-7.436, -5.247, 7.0], [-6.403, 5.128, 7.0], [-8.056, 1.55, 7.0], [-2.479, 5.486, 7.0]]}, "structure_after_dft": {"cell_A": [[-2.892, 10.018, 0.0], [-7.23, -7.513, 0.0], [0.0, 0.0, 32.971]], "symbols": ["W", "N", "Si", "N", "N", "Si", "N", "W", "N", "Si", "N", "N", "Si", "N", "W", "N", "Si", "N", "N", "Si", "N", "W", "N", "Si", "N", "N", "Si", "N", "W", "N", "Si", "N", "N", "Si", "N", "W", "N", "Si", "N", "N", "Si", "N", "W", "N", "Si", "N", "N", "Si", "N", "W", "N", "Si", "N", "N", "Si", "N", "W", "N", "Si", "N", "N", "Si", "N", "W", "N", "Si", "N", "N", "Si", "N", "W", "N", "Si", "N", "N", "Si", "N", "W", "N", "Si", "N", "N", "Si", "N", "W", "N", "Si", "N", "N", "Si", "N", "Te", "Te", "Te", "Te", "Te", "Te", "Te", "Pd", "Pd", "Pd", "Pd", "Pd", "Pd", "Pd", "Te", "Te", "Te", "Te", "Te", "Te", "Te", "Te", "Te", "Te", "Te", "Te", "Te", "Te", "Pd", "Pd", "Pd", "Pd", "Pd", "Pd", "Pd", "Te", "Te", "Te", "Te", "Te", "Te", "Te"], "positions_A": [[-8.167, 3.137, 22.437], [-8.167, 4.806, 23.69], [-8.167, 4.807, 25.424], [-6.721, 3.972, 25.917], [-8.167, 4.807, 21.189], [-8.167, 4.808, 19.456], [-6.722, 3.974, 18.962], [-9.613, 5.642, 22.439], [-9.614, 7.312, 23.69], [-9.613, 7.312, 25.424], [-8.167, 6.477, 25.918], [-9.613, 7.312, 21.189], [-9.613, 7.312, 19.456], [-8.166, 6.478, 18.972], [-11.059, 8.147, 22.437], [-11.059, 9.816, 23.688], [-11.058, 9.816, 25.423], [-9.613, 8.982, 25.917], [-11.059, 9.816, 21.184], [-11.059, 9.816, 19.449], [-9.611, 8.98, 18.963], [-6.721, 5.642, 22.44], [-6.721, 7.312, 23.691], [-6.721, 7.312, 25.425], [-5.274, 6.477, 25.918], [-6.721, 7.312, 21.193], [-6.721, 7.311, 19.462], [-5.278, 6.477, 18.969], [-8.167, 8.147, 22.44], [-8.167, 9.817, 23.69], [-8.167, 9.816, 25.424], [-6.721, 8.982, 25.918], [-8.167, 9.816, 21.189], [-8.166, 9.815, 19.455], [-6.72, 8.978, 18.97], [-9.613, 10.651, 22.437], [-9.613, 12.32, 23.688], [-9.613, 12.321, 25.423], [-8.167, 11.486, 25.917], [-9.613, 12.32, 21.185], [-9.613, 12.32, 19.449], [-8.166, 11.484, 18.958], [-5.274, 8.147, 22.44], [-5.274, 9.817, 23.689], [-5.275, 9.816, 25.424], [-3.829, 8.981, 25.917], [-5.274, 9.816, 21.188], [-5.275, 9.815, 19.454], [-3.831, 8.98, 18.96], [-6.721, 10.651, 22.438], [-6.721, 12.321, 23.688], [-6.721, 12.321, 25.423], [-5.275, 11.486, 25.917], [-6.721, 12.32, 21.185], [-6.721, 12.32, 19.449], [-5.274, 11.484, 18.957], [-8.167, 13.155, 22.437], [-8.166, 14.824, 23.69], [-8.166, 14.825, 25.424], [-6.72, 13.99, 25.917], [-8.167, 14.824, 21.188], [-8.168, 14.824, 19.454], [-6.723, 13.99, 18.957], [-2.383, 8.147, 22.437], [-2.383, 9.816, 23.688], [-2.383, 9.816, 25.423], [-0.937, 8.981, 25.916], [-2.383, 9.816, 21.184], [-2.383, 9.816, 19.448], [-0.937, 8.981, 18.955], [-3.829, 10.651, 22.437], [-3.83, 12.32, 23.689], [-3.829, 12.321, 25.423], [-2.383, 11.486, 25.917], [-3.829, 12.321, 21.185], [-3.829, 12.321, 19.45], [-2.382, 11.487, 18.959], [-5.275, 13.155, 22.436], [-5.275, 14.825, 23.688], [-5.275, 14.825, 25.423], [-3.829, 13.99, 25.917], [-5.276, 14.825, 21.185], [-5.276, 14.825, 19.45], [-3.828, 13.992, 18.959], [-6.721, 15.66, 22.438], [-6.72, 17.329, 23.689], [-6.72, 17.329, 25.424], [-5.274, 16.494, 25.917], [-6.721, 17.329, 21.188], [-6.722, 17.329, 19.453], [-5.277, 16.494, 18.958], [0.004, -0.0, 15.406], [-2.274, 3.219, 15.411], [-3.926, -0.35, 15.406], [-5.582, -3.942, 15.405], [-4.537, 6.44, 15.406], [-6.198, 2.856, 15.407], [-7.856, -0.712, 15.406], [-2.065, 0.956, 13.958], [-4.338, 4.173, 13.959], [-5.992, 0.596, 13.956], [-7.646, -2.982, 13.959], [-3.718, -2.623, 13.963], [-8.262, 3.814, 13.955], [-2.686, 7.753, 13.953], [-1.861, -1.311, 12.563], [-4.132, 1.908, 12.564], [-5.784, -1.671, 12.564], [-7.436, -5.247, 12.563], [-6.403, 5.129, 12.564], [-8.056, 1.55, 12.557], [-2.48, 5.486, 12.562], [0.0, 0.0, 10.052], [-2.272, 3.22, 10.052], [-3.925, -0.358, 10.052], [-5.577, -3.936, 10.052], [-4.544, 6.44, 10.052], [-6.197, 2.862, 10.052], [-7.849, -0.716, 10.052], [-2.066, 0.954, 8.655], [-4.338, 4.174, 8.655], [-5.99, 0.596, 8.655], [-7.643, -2.981, 8.655], [-3.718, -2.624, 8.655], [-8.262, 3.816, 8.655], [-2.685, 7.752, 8.655], [-1.859, -1.312, 7.206], [-4.131, 1.908, 7.206], [-5.784, -1.67, 7.206], [-7.436, -5.247, 7.206], [-6.403, 5.128, 7.206], [-8.056, 1.55, 7.206], [-2.479, 5.486, 7.206]]}}, {"contact_thickness": "2 layers", "contact_strains": [0.0375, 0.0375], "area_A2": 137.61, "weight": 0.418, "values": {"electron_barrier_eV": 1.704, "hole_barrier_eV": 0.99, "work_function_of_slab_underside_eV": 4.801, "vacuum_level_change_on_adding_sheet_eV": -0.239, "rigid_work_of_separation_J_per_m2": 0.27, "spacing_between_outer_planes_A": 3.506}, "largest_force_eV_per_A": 0.019, "structure_from_learned_potential": {"cell_A": [[-1.446, -12.522, 0.0], [10.121, -7.513, 0.0], [0.0, 0.0, 32.02]], "symbols": ["W", "N", "Si", "N", "N", "Si", "N", "W", "N", "Si", "N", "N", "Si", "N", "W", "N", "Si", "N", "N", "Si", "N", "W", "N", "Si", "N", "N", "Si", "N", "W", "N", "Si", "N", "N", "Si", "N", "W", "N", "Si", "N", "N", "Si", "N", "W", "N", "Si", "N", "N", "Si", "N", "W", "N", "Si", "N", "N", "Si", "N", "W", "N", "Si", "N", "N", "Si", "N", "W", "N", "Si", "N", "N", "Si", "N", "W", "N", "Si", "N", "N", "Si", "N", "W", "N", "Si", "N", "N", "Si", "N", "W", "N", "Si", "N", "N", "Si", "N", "W", "N", "Si", "N", "N", "Si", "N", "W", "N", "Si", "N", "N", "Si", "N", "W", "N", "Si", "N", "N", "Si", "N", "W", "N", "Si", "N", "N", "Si", "N", "W", "N", "Si", "N", "N", "Si", "N", "W", "N", "Si", "N", "N", "Si", "N", "Te", "Te", "Te", "Te", "Te", "Te", "Te", "Te", "Te", "Pd", "Pd", "Pd", "Pd", "Pd", "Pd", "Pd", "Pd", "Pd", "Te", "Te", "Te", "Te", "Te", "Te", "Te", "Te", "Te", "Te", "Te", "Te", "Te", "Te", "Te", "Te", "Te", "Te", "Pd", "Pd", "Pd", "Pd", "Pd", "Pd", "Pd", "Pd", "Pd", "Te", "Te", "Te", "Te", "Te", "Te", "Te", "Te", "Te"], "positions_A": [[11.568, -28.865, 21.515], [11.567, -27.196, 22.785], [11.568, -27.198, 24.511], [13.014, -28.032, 25.02], [11.569, -27.197, 20.242], [11.571, -27.196, 18.509], [13.019, -28.032, 18.015], [10.123, -26.362, 21.515], [10.122, -24.692, 22.786], [10.122, -24.694, 24.512], [11.568, -25.528, 25.02], [10.121, -24.691, 20.248], [10.123, -24.691, 18.523], [11.57, -25.522, 18.024], [8.676, -23.858, 21.517], [8.676, -22.187, 22.786], [8.676, -22.189, 24.512], [10.122, -23.024, 25.02], [8.677, -22.189, 20.25], [8.679, -22.189, 18.526], [10.122, -23.023, 18.016], [15.906, -31.37, 21.514], [15.906, -29.701, 22.786], [15.906, -29.703, 24.511], [17.352, -30.537, 25.02], [15.906, -29.7, 20.245], [15.908, -29.699, 18.515], [17.354, -30.534, 18.019], [14.461, -28.866, 21.517], [14.459, -27.196, 22.786], [14.459, -27.198, 24.512], [15.906, -28.033, 25.02], [14.46, -27.197, 20.249], [14.462, -27.197, 18.524], [15.908, -28.028, 18.018], [13.014, -26.362, 21.517], [13.013, -24.692, 22.786], [13.014, -24.694, 24.512], [14.46, -25.528, 25.02], [13.014, -24.691, 20.252], [13.016, -24.692, 18.529], [14.458, -25.528, 18.025], [11.568, -23.856, 21.517], [11.567, -22.187, 22.785], [11.568, -22.189, 24.511], [13.014, -23.023, 25.02], [11.567, -22.187, 20.242], [11.57, -22.188, 18.51], [13.02, -23.024, 18.024], [10.123, -21.352, 21.515], [10.122, -19.683, 22.785], [10.122, -19.685, 24.511], [11.568, -20.519, 25.019], [10.124, -19.682, 20.246], [10.125, -19.682, 18.518], [11.57, -20.516, 18.014], [8.677, -18.848, 21.516], [8.676, -17.179, 22.785], [8.676, -17.18, 24.511], [10.122, -18.015, 25.019], [8.677, -17.18, 20.246], [8.679, -17.179, 18.517], [10.124, -18.013, 18.014], [17.352, -28.866, 21.516], [17.351, -27.196, 22.786], [17.351, -27.198, 24.511], [18.798, -28.032, 25.02], [17.351, -27.195, 20.248], [17.354, -27.196, 18.52], [18.8, -28.034, 18.031], [15.906, -26.36, 21.516], [15.906, -24.691, 22.785], [15.905, -24.694, 24.511], [17.352, -25.528, 25.019], [15.907, -24.691, 20.242], [15.908, -24.692, 18.51], [17.355, -25.527, 18.014], [14.461, -23.857, 21.516], [14.459, -22.187, 22.786], [14.459, -22.189, 24.511], [15.906, -23.024, 25.02], [14.461, -22.186, 20.248], [14.463, -22.187, 18.522], [15.908, -23.02, 18.014], [13.014, -21.353, 21.515], [13.013, -19.683, 22.785], [13.014, -19.685, 24.511], [14.46, -20.519, 25.019], [13.014, -19.684, 20.246], [13.016, -19.683, 18.519], [14.46, -20.518, 18.016], [11.569, -18.848, 21.515], [11.567, -17.178, 22.785], [11.568, -17.18, 24.511], [13.014, -18.015, 25.019], [11.567, -17.178, 20.246], [11.57, -17.178, 18.519], [13.019, -18.011, 18.03], [10.122, -16.344, 21.516], [10.122, -14.674, 22.785], [10.122, -14.676, 24.511], [11.568, -15.51, 25.019], [10.124, -14.674, 20.247], [10.125, -14.674, 18.52], [11.569, -15.51, 18.014], [8.677, -13.839, 21.515], [8.675, -12.17, 22.785], [8.676, -12.172, 24.511], [10.122, -13.006, 25.02], [8.677, -12.17, 20.244], [8.68, -12.17, 18.515], [10.126, -13.006, 18.016], [17.352, -23.857, 21.515], [17.351, -22.187, 22.785], [17.351, -22.189, 24.511], [18.798, -23.024, 25.019], [17.35, -22.186, 20.249], [17.352, -22.186, 18.524], [18.797, -23.02, 18.029], [15.906, -21.352, 21.517], [15.905, -19.682, 22.785], [15.905, -19.685, 24.511], [17.351, -20.519, 25.019], [15.906, -19.683, 20.245], [15.907, -19.683, 18.516], [17.354, -20.518, 18.019], [14.46, -18.848, 21.515], [14.459, -17.178, 22.786], [14.459, -17.18, 24.511], [15.906, -18.015, 25.02], [14.462, -17.177, 20.25], [14.464, -17.177, 18.524], [15.907, -18.013, 18.02], [5.791, -13.35, 14.605], [2.397, -10.86, 14.585], [-0.932, -8.359, 14.586], [6.286, -9.176, 14.601], [2.908, -6.692, 14.611], [-0.476, -4.17, 14.601], [6.776, -4.987, 14.605], [3.358, -2.489, 14.605], [0.011, 0.034, 14.577], [7.237, -11.403, 13.318], [3.864, -8.906, 13.326], [0.499, -6.393, 13.324], [7.715, -7.22, 13.314], [4.345, -4.723, 13.34], [0.962, -2.214, 13.316], [6.765, -15.572, 13.321], [3.378, -13.08, 13.32], [0.01, -10.567, 13.282], [4.828, -11.131, 12.051], [1.466, -8.611, 12.039], [8.212, -13.623, 12.051], [5.302, -6.947, 12.058], [1.941, -4.44, 12.058], [8.675, -9.45, 12.045], [4.351, -15.303, 12.058], [0.975, -12.802, 12.034], [7.714, -17.795, 12.034], [5.784, -13.357, 9.562], [2.41, -10.852, 9.562], [-0.964, -8.348, 9.562], [6.266, -9.183, 9.562], [2.892, -6.678, 9.562], [-0.482, -4.174, 9.562], [6.748, -5.009, 9.562], [3.374, -2.504, 9.562], [0.0, 0.0, 9.562], [7.23, -11.409, 8.286], [3.856, -8.905, 8.286], [0.482, -6.4, 8.286], [7.712, -7.235, 8.286], [4.338, -4.731, 8.286], [0.964, -2.226, 8.286], [6.748, -15.583, 8.286], [3.374, -13.079, 8.286], [0.0, -10.574, 8.286], [4.82, -11.131, 7.0], [1.446, -8.626, 7.0], [8.194, -13.635, 7.0], [5.302, -6.957, 7.0], [1.928, -4.452, 7.0], [8.676, -9.461, 7.0], [4.338, -15.305, 7.0], [0.964, -12.8, 7.0], [7.712, -17.809, 7.0]]}, "structure_after_dft": {"cell_A": [[-1.446, -12.522, 0.0], [10.121, -7.513, 0.0], [0.0, 0.0, 32.02]], "symbols": ["W", "N", "Si", "N", "N", "Si", "N", "W", "N", "Si", "N", "N", "Si", "N", "W", "N", "Si", "N", "N", "Si", "N", "W", "N", "Si", "N", "N", "Si", "N", "W", "N", "Si", "N", "N", "Si", "N", "W", "N", "Si", "N", "N", "Si", "N", "W", "N", "Si", "N", "N", "Si", "N", "W", "N", "Si", "N", "N", "Si", "N", "W", "N", "Si", "N", "N", "Si", "N", "W", "N", "Si", "N", "N", "Si", "N", "W", "N", "Si", "N", "N", "Si", "N", "W", "N", "Si", "N", "N", "Si", "N", "W", "N", "Si", "N", "N", "Si", "N", "W", "N", "Si", "N", "N", "Si", "N", "W", "N", "Si", "N", "N", "Si", "N", "W", "N", "Si", "N", "N", "Si", "N", "W", "N", "Si", "N", "N", "Si", "N", "W", "N", "Si", "N", "N", "Si", "N", "W", "N", "Si", "N", "N", "Si", "N", "Te", "Te", "Te", "Te", "Te", "Te", "Te", "Te", "Te", "Pd", "Pd", "Pd", "Pd", "Pd", "Pd", "Pd", "Pd", "Pd", "Te", "Te", "Te", "Te", "Te", "Te", "Te", "Te", "Te", "Te", "Te", "Te", "Te", "Te", "Te", "Te", "Te", "Te", "Pd", "Pd", "Pd", "Pd", "Pd", "Pd", "Pd", "Pd", "Pd", "Te", "Te", "Te", "Te", "Te", "Te", "Te", "Te", "Te"], "positions_A": [[11.559, -28.876, 21.522], [11.559, -27.207, 22.773], [11.559, -27.207, 24.508], [13.004, -28.041, 25.002], [11.558, -27.207, 20.269], [11.559, -27.207, 18.534], [13.006, -28.042, 18.043], [10.113, -26.372, 21.522], [10.113, -24.702, 22.774], [10.113, -24.702, 24.508], [11.559, -25.537, 25.002], [10.112, -24.702, 20.272], [10.112, -24.702, 18.538], [11.559, -25.534, 18.048], [8.667, -23.868, 21.523], [8.667, -22.198, 22.774], [8.667, -22.198, 24.508], [10.113, -23.033, 25.002], [8.667, -22.199, 20.273], [8.667, -22.199, 18.54], [10.112, -23.033, 18.043], [15.896, -31.381, 21.522], [15.897, -29.711, 22.774], [15.896, -29.711, 24.508], [17.342, -30.546, 25.002], [15.896, -29.711, 20.271], [15.896, -29.71, 18.536], [17.342, -30.545, 18.045], [14.451, -28.876, 21.523], [14.45, -27.206, 22.774], [14.45, -27.207, 24.508], [15.896, -28.042, 25.002], [14.45, -27.207, 20.272], [14.45, -27.207, 18.538], [15.897, -28.04, 18.046], [13.004, -26.372, 21.522], [13.004, -24.702, 22.774], [13.004, -24.702, 24.508], [14.45, -25.537, 25.002], [13.004, -24.702, 20.273], [13.005, -24.702, 18.541], [14.448, -25.538, 18.049], [11.558, -23.867, 21.523], [11.558, -22.198, 22.774], [11.559, -22.198, 24.508], [13.004, -23.033, 25.002], [11.558, -22.197, 20.27], [11.559, -22.198, 18.534], [13.007, -23.034, 18.049], [10.113, -21.363, 21.522], [10.113, -19.694, 22.774], [10.113, -19.693, 24.508], [11.559, -20.528, 25.002], [10.114, -19.693, 20.272], [10.114, -19.693, 18.538], [11.558, -20.527, 18.042], [8.667, -18.859, 21.523], [8.666, -17.189, 22.774], [8.667, -17.189, 24.508], [10.113, -18.024, 25.002], [8.667, -17.19, 20.271], [8.667, -17.19, 18.538], [10.113, -18.024, 18.042], [17.342, -28.876, 21.522], [17.342, -27.207, 22.774], [17.342, -27.207, 24.508], [18.788, -28.041, 25.002], [17.342, -27.206, 20.272], [17.342, -27.206, 18.539], [18.788, -28.043, 18.055], [15.896, -26.372, 21.522], [15.896, -24.702, 22.773], [15.896, -24.702, 24.508], [17.342, -25.537, 25.002], [15.897, -24.702, 20.27], [15.897, -24.702, 18.534], [17.343, -25.537, 18.042], [14.451, -23.867, 21.522], [14.45, -22.198, 22.774], [14.45, -22.198, 24.508], [15.896, -23.033, 25.002], [14.451, -22.198, 20.272], [14.451, -22.198, 18.538], [15.897, -23.032, 18.043], [13.004, -21.363, 21.522], [13.005, -19.694, 22.774], [13.004, -19.693, 24.508], [14.45, -20.528, 25.002], [13.004, -19.694, 20.272], [13.004, -19.694, 18.538], [14.449, -20.528, 18.046], [11.559, -18.858, 21.523], [11.559, -17.189, 22.774], [11.559, -17.189, 24.508], [13.004, -18.024, 25.002], [11.558, -17.188, 20.272], [11.558, -17.188, 18.538], [13.006, -18.023, 18.054], [10.112, -16.354, 21.523], [10.113, -14.684, 22.774], [10.113, -14.684, 24.508], [11.559, -15.519, 25.002], [10.114, -14.685, 20.272], [10.113, -14.685, 18.539], [11.558, -15.52, 18.042], [8.667, -13.85, 21.522], [8.666, -12.18, 22.774], [8.667, -12.18, 24.508], [10.113, -13.015, 25.002], [8.667, -12.18, 20.271], [8.667, -12.18, 18.536], [10.114, -13.016, 18.046], [17.342, -23.868, 21.522], [17.342, -22.198, 22.774], [17.342, -22.198, 24.508], [18.788, -23.033, 25.002], [17.341, -22.197, 20.272], [17.341, -22.197, 18.539], [18.787, -23.032, 18.054], [15.896, -21.363, 21.523], [15.896, -19.693, 22.774], [15.896, -19.693, 24.508], [17.342, -20.528, 25.002], [15.896, -19.694, 20.271], [15.896, -19.694, 18.537], [17.344, -20.528, 18.045], [14.451, -18.859, 21.522], [14.45, -17.189, 22.774], [14.45, -17.189, 24.508], [15.896, -18.024, 25.002], [14.452, -17.188, 20.273], [14.452, -17.188, 18.54], [15.896, -18.025, 18.046], [5.781, -13.357, 14.546], [2.399, -10.859, 14.531], [-0.952, -8.356, 14.531], [6.268, -9.178, 14.546], [2.895, -6.689, 14.547], [-0.481, -4.174, 14.545], [6.758, -4.999, 14.545], [3.361, -2.499, 14.545], [0.001, 0.013, 14.529], [7.229, -11.408, 13.272], [3.856, -8.908, 13.267], [0.487, -6.399, 13.267], [7.709, -7.23, 13.265], [4.338, -4.73, 13.279], [0.96, -2.223, 13.264], [6.753, -15.58, 13.266], [3.372, -13.083, 13.266], [0.001, -10.574, 13.246], [4.821, -11.136, 11.992], [1.45, -8.622, 11.984], [8.198, -13.63, 11.993], [5.296, -6.955, 11.995], [1.931, -4.448, 11.995], [8.669, -9.459, 11.992], [4.341, -15.309, 11.995], [0.966, -12.805, 11.983], [7.708, -17.807, 11.983], [5.784, -13.357, 9.645], [2.41, -10.852, 9.645], [-0.964, -8.348, 9.645], [6.266, -9.183, 9.645], [2.892, -6.678, 9.645], [-0.482, -4.174, 9.645], [6.748, -5.009, 9.645], [3.374, -2.504, 9.645], [0.0, 0.0, 9.645], [7.23, -11.409, 8.369], [3.856, -8.905, 8.369], [0.482, -6.4, 8.369], [7.712, -7.235, 8.369], [4.338, -4.731, 8.369], [0.964, -2.226, 8.369], [6.748, -15.583, 8.369], [3.374, -13.079, 8.369], [0.0, -10.574, 8.369], [4.82, -11.131, 7.09], [1.446, -8.626, 7.09], [8.194, -13.635, 7.09], [5.302, -6.957, 7.09], [1.928, -4.452, 7.09], [8.676, -9.461, 7.09], [4.338, -15.305, 7.09], [0.964, -12.8, 7.09], [7.712, -17.809, 7.09]]}}], "run_times": ["starting structure from the learned potential PET-MAD, 2 runs (133 to 187 atoms): 64 to 98 s each on 16 vCPUs (AMD EPYC).", "r²SCAN+rVV10 relaxation in our DFT code, 2 runs (133 to 187 atoms): 802 to 1,180 s each on 60 vCPUs (AMD EPYC, Intel Xeon).", "r²SCAN+rVV10 single point in our DFT code, 2 runs (133 to 187 atoms): 260 to 324 s each on 60 vCPUs (AMD EPYC).", "r²SCAN+rVV10 single points on the whole and its two parts in our DFT code, 2 runs (133 to 187 atoms): 272 to 610 s each on 60 vCPUs (Intel Xeon)."]}